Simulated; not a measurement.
{"property": "XPS core-level shifts at a defect", "host": "wurtzite AlN", "formula": "AlN", "space_group": "P6_3mc", "defect": "Ga on a site of Al next to Zr on a site of Al", "symbol": "Ga_Al–Zr_Al(+1)", "charge": 1, "series": ["Core-level shifts of Ga in wurtzite AlN", "Core-level shifts of Zr in wurtzite AlN", "Core-level shifts of the host's atoms around a guest on a site of Al next to Zr on a site of Al in wurtzite AlN"], "method": "Every value is calculated by DFT, and not measured, in the plane-wave PAW program VASP 6.6.1. The cell has 160 sites, on a lattice from r²SCAN in our DFT code, with one mean-value k-point, a cutoff of 410 eV, a finer grid for the density than usual and the PAW files Al_GW, Ga_d_GW, N and Zr_sv. The start is the lowest state of this charge in an earlier search of many sites, shapes and spins, in r²SCAN and HSE06. Its relaxation is in the meta-GGA r²SCAN, as a closed shell. That state's bonds, charges and core levels are used to choose at most three atoms, within 5.5 Å of the defect. On that structure, r²SCAN, the screened hybrid HSE06 and the GGA PBEsol give each one's binding energy as the difference of two total energies (ΔSCF), without and with a whole core hole. Its electron leaves the cell, the valence electrons relax, and the atoms and the other core electrons are held. The hole has no spin, and there is no spin–orbit coupling. Such an energy holds a constant of the PAW file, so only its shift is given, from a reference in the same supercell. Our own code aligns each cell with the perfect one by its far atoms' core levels, and takes out the potential of a charged defect's images, as Kumagai and Oba's point charges (Phys. Rev. B 89, 195205) in the crystal's calculated static permittivity. Bader charges are from critic2, with the smooth valence density summed in the whole density's basins, so they can differ from all-electron ones. The warm-ups start from neutral atoms' density, which in a charged cell draws a harmless warning from VASP's mixer (BRMIX).", "definitions": "A positive shift is to a higher binding energy. It's that between two peaks of one sample, with one Fermi level, in the limit of few defects. A defect that moves the Fermi level also moves all the peaks together, which isn't counted. A charged defect's own potential is counted, with no screening by free carriers or by a nearby defect of the other sign. The initial-state part is from the Kohn–Sham core level in the ground state, and the screening part is the rest, which is negative where the electrons screen the hole better than at the reference. The final state is the one that an SCF with a closed shell reached, and there are no satellites, widths or intensities. Few atoms lie beside a dilute defect, so a shift doesn't show that its peak could be seen. A small v is a vacancy.", "lab_check": "This method missed its lab check, whose mark was a mean miss of 25%. On 36 shifts of a host's atom with one or two known bonds changed, r²SCAN's mean miss was 0.63 eV, or 56% of the measured shifts' mean size (59% in HSE06 and 52% in PBEsol). Of the 34 that were measured at 0.3 eV or more, it gave 33 the right sign and 1 almost no shift, but it gave the smaller shift of Si–H in silicon the wrong sign. All are lines of O, C, Si, Ge or As, so no metal's line was checked, and none was measured at a lone defect in a bulk crystal. They are of the same bond at a surface, at an interface or in a film, where its strain, screening and charge differ. Our shift was too large in 13 of the 14 where our defect was charged (mostly O–H), and too small in 15 of the 22 where it was neutral. On 6 shifts between two forms of a guest, mostly in heavily doped or implanted samples, r²SCAN's mean miss was 2.55 eV (89%), with every sign right. Most of that miss is from two shifts in SiO₂ between forms of opposite charge, which it made about 2.5 times too large.", "known_error": "In our tests in r²SCAN, a cell about twice as large moved 35 shifts at 16 charged defects by a mean 0.02 eV (1.5% of their mean size) and at most 0.08, and 12 shifts at 6 neutral ones by a mean 0.04 eV (6%) and at most 0.15, at a deep defect in silicon. A cutoff of 600 eV with harder PAW files for the light elements moved 20 shifts by a mean 0.01 eV (0.7%). Like atoms' core levels in the perfect cells differ by up to 0.04 eV, and mostly by under 0.01, so a shift of under 0.1 eV means little. Searching 61 defects again, with three times the random moves, found a lower state at 7 of their 183 stable charges (4%).", "lines": [{"line": "Ga 2p", "atom": "Ga1", "which": "the defect's own Ga", "neighbours_in_r²SCAN": "4 N at 1.93 to 1.97 Å", "Bader_charge_in_r²SCAN_e": 1.6, "against": "the line of Ga_Al(0) in the same crystal", "shift_eV": {"r²SCAN": 0.55, "HSE06": 0.56, "PBEsol": 0.54}, "agreement_between_methods": "The three methods agree on the sign. They span 0.02 eV, or 4% of their mean size.", "parts_in_r²SCAN_eV": {"initial_state": 0.59, "screening": -0.04}, "alignment_and_images_included_in_r²SCAN_eV": 0.48, "reference_sites_in_r²SCAN": [{"neighbours": "4 N at 1.94 to 1.95 Å", "Bader_charge_e": 1.6}]}, {"line": "Zr 3d", "atom": "Zr2", "which": "the defect's own Zr", "neighbours_in_r²SCAN": "5 N at 2.04 to 2.90 Å", "Bader_charge_in_r²SCAN_e": 2.28, "against": "the line of Zr_Al(+1) in the same crystal", "shift_eV": {"r²SCAN": -0.05, "HSE06": -0.05, "PBEsol": -0.05}, "agreement_between_methods": "The three methods agree that it's within 0.1 eV of zero. They span 0.00 eV.", "parts_in_r²SCAN_eV": {"initial_state": -0.04, "screening": -0.01}, "alignment_and_images_included_in_r²SCAN_eV": -0.02, "reference_sites_in_r²SCAN": [{"neighbours": "5 N at 2.04 to 2.91 Å", "Bader_charge_e": 2.28}]}, {"line": "N 1s", "atom": "N6", "which": "the N whose bonds the defect changes most, or one of several such, which is on or near a site of its own, 2.0 Å from the nearest part of the defect", "neighbours_in_r²SCAN": "2 Al at 1.90 Å, 1 Ga at 1.97 Å and 1 Zr at 2.06 Å", "Bader_charge_in_r²SCAN_e": -2.03, "against": "the line of N in the perfect crystal", "shift_eV": {"r²SCAN": 0.67, "HSE06": 0.7, "PBEsol": 0.69}, "agreement_between_methods": "The three methods agree on the sign. They span 0.03 eV, or 4% of their mean size.", "parts_in_r²SCAN_eV": {"initial_state": 1.03, "screening": -0.36}, "alignment_and_images_included_in_r²SCAN_eV": 0.49, "reference_sites_in_r²SCAN": [{"neighbours": "4 Al at 1.89 to 1.90 Å", "Bader_charge_e": -2.41}]}], "structure_in_r²SCAN": {"shape": "One Ga lies on a 4-fold site of Al, with 4 N at 1.93 to 1.97 Å. One Zr lies on a 4-fold site of Al, with 5 N at 2.04 to 2.90 Å. Those two atoms are 3.20 Å apart.", "largest_force_eV_per_Å": 0.03, "triplet_above_the_closed_shell_at_this_structure_and_k_point_eV": 4.96, "nearest_and_most_shifted_atoms": {"columns": "atom, x, y and z (Å from the defect's middle), Bader charge (e), and initial-state shift (eV; Al 2p, Ga 2p, N 1s and Zr 3d) from its own site in the perfect crystal, or for one of the defect's own atoms from its reference", "rows": ["Ga1 0.793 0.460 1.312 +1.60 +0.59", "Zr2 -0.793 -0.460 -1.312 +2.28 -0.04", "N3 0.760 0.440 3.242 -2.20 +0.60", "N4 0.760 2.283 0.657 -2.20 +0.68", "N5 2.354 -0.483 0.656 -2.21 +0.68", "N6 -0.842 -0.486 0.747 -2.03 +1.03", "N7 -2.490 0.522 -1.867 -2.20 +0.73", "N8 -0.794 -2.423 -1.867 -2.20 +0.73", "N9 0.907 0.525 -1.866 -2.20 +0.74", "N10 -0.793 -0.459 -4.214 -2.41 +0.91", "Al11 2.321 -0.462 3.781 +2.42 +0.28", "Al12 0.755 2.244 3.782 +2.41 +0.28", "Al13 -0.805 -0.463 3.778 +2.42 +0.34", "Al14 0.813 0.470 -3.771 +2.41 +0.54", "Al15 -0.794 -2.316 -3.771 +2.42 +0.53", "Al16 -2.401 0.469 -3.771 +2.41 +0.52"]}, "references": {"Ga_Al(0)": "One Ga lies on a 4-fold site of Al, with 4 N at 1.94 to 1.95 Å.", "Zr_Al(+1)": "One Zr lies on a 4-fold site of Al, with 5 N at 2.04 to 2.91 Å."}, "primitive_cell_Å": ["3.1071 0.0000 0.0000", "-1.5536 2.6908 0.0000", "0.0000 0.0000 4.9789"], "supercell_matrix": [[-4, 0, 0], [1, -2, 2], [2, 5, 0]], "nearest_image_Å": 12.4}, "run_times": ["r²SCAN relaxation in VASP, with core levels and a triplet's single point, 3 runs (160 atoms): 456 to 936 s each on 16 vCPUs (AMD EPYC, Intel Xeon).", "r²SCAN relaxation of the perfect cell in VASP, with core levels (160 atoms): 212 s on 16 vCPUs (AMD EPYC).", "r²SCAN single point in VASP, and its Bader charges in critic2, 4 runs (160 atoms): 315 to 479 s each on 16 vCPUs (AMD EPYC).", "r²SCAN single points without a core hole and with each, in VASP, from a semilocal warm-up, 4 runs (160 atoms): 349 to 750 s each on 16 vCPUs (AMD EPYC, Intel Xeon).", "HSE06 single point without a core hole, in VASP, from a semilocal warm-up, 4 runs (160 atoms): 601 to 705 s each on 16 vCPUs (AMD EPYC, Intel Xeon).", "HSE06 single point with a core hole, in VASP, from a semilocal warm-up, 6 runs (160 atoms): 332 to 749 s each on 16 vCPUs (AMD EPYC, Intel Xeon).", "PBEsol single points without a core hole and with each, in VASP, from a semilocal warm-up, 4 runs (160 atoms): 110 to 547 s each on 16 vCPUs (AMD EPYC, Intel Xeon).", "PBEsol single point without a core hole, in VASP, from a semilocal warm-up (160 atoms): 184 s on 16 vCPUs (AMD EPYC)."]}